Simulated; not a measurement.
{"material": "amorphous Al₆₅Nb₃₅ oxide", "family": "amorphous high-κ oxides", "design": {"base": "Al", "second": "Nb", "second_percent": 35, "third": null, "third_percent": 0, "fourth": null, "fourth_percent": 0, "nitrogen": 0}, "nominal_atomic_percent": {"Al": 22.81, "Nb": 12.28, "O": 64.91}, "method": "One cell of this glass, which learned potentials quenched from the melt and DFT then relaxed. One cell's values scatter about the glass's. Springs kept the hot anions from pairing. So fast a quench leaves more disorder than a real glass has, and the composition may really crystallise or unmix. VASP then calculated the cells in r²SCAN+rVV10 at one k-point, without spin. A cell counts as relaxed if no force is over 0.15 eV/Å. A learned potential proposes how the ions follow a strain or a field, and directions in which it slides are pinned. That can leave one cell's modulus a fifth too high. The moduli are Voigt's averages, an upper bound. Neighbours are counted within 1.32 times the cation's usual distance to its three nearest anions, and their means are over the cations. The mean bond length averages each kind of bond's median. The formation energy is from the elements' crystals and molecules, whose runs had their own cutoff and k-meshes, with no correction. The electrons' responses are plain r²SCAN's. The spectrum is of independent electrons on a finer mesh, with the empty bands raised by HSE06's shift. Tauc's line is fitted where α is 30,000 to 200,000 per cm, and no gap is given where it ends well below the cells' lowest transitions. The index is at 633 nm, from ε∞ in a finite field, with that spectrum's dispersion.", "check_against_measurements": {"summary": "Against measurements on dense films and bulk glasses of oxides and oxynitrides, this method's mean error, and its root-mean-square error in a change, were: density 1% low and 5% (45 cases); Young's modulus 18% low and 21% (29 cases); index 1% high and 3% (34 cases); dielectric constant κ 3% low and 37% (76 cases); Tauc gap 13% low and 23% (31 cases, and 1 with no value). Over amorphous materials of all sorts, they were 1% high and 2% for 50 bond lengths, and 1% high and 13% for 53 coordination numbers. No formation energy or thermal conductivity was compared.", "properties": {"density": {"bar": "met", "least_change_taken_as_resolved": "12%"}, "Young's modulus": {"bar": "missed, with an error in a change of 21% (23% among films), against a bar of 11% and 64% for predicting no change", "least_change_taken_as_resolved": "26%"}, "refractive index": {"bar": "missed, with an error in a change of 4.1% among films, against a bar of 3.5% and 19% for predicting no change", "least_change_taken_as_resolved": "7%"}, "dielectric constant κ": {"bar": "missed, with an error in a change of 37% (45% among films), against a bar of 15% and 90% for predicting no change", "least_change_taken_as_resolved": "57%"}, "Tauc gap": {"bar": "missed, with an error in a change of 23%, against a bar of 9% and 39% for predicting no change", "least_change_taken_as_resolved": "26%"}, "mean bond length": {"bar": "missed, with an error in a change of 2.7% among films, against a bar of 2% and 22% for predicting no change", "least_change_taken_as_resolved": "4%"}, "mean coordination number": {"bar": "missed, with an error in a change of 13% (15% among films), against a bar of 10% and 69% for predicting no change", "least_change_taken_as_resolved": "17%"}}}, "atoms_in_the_cell": {"Al": 22, "Nb": 12, "O": 63}, "density_g_per_cm3": 3.711, "youngs_modulus_gpa": 97.396, "mean_coordination": 4.912, "mean_bond_length_angstrom": 1.873, "formation_energy_ev_per_atom": -3.039, "bulk_modulus_gpa": 83.979, "shear_modulus_gpa": 37.268, "failures": [], "structure_from_the_learned_potential": {"cubic_cell_side_angstrom": 10.677, "positions_angstrom": {"Al": [[8.694, 7.403, 6.302], [5.625, 4.965, 2.803], [10.114, 6.657, 3.218], [1.762, 4.786, 6.694], [4.945, 7.743, 3.596], [10.367, 9.807, 3.047], [3.231, 2.287, 6.919], [5.044, 1.69, 9.043], [10.414, 8.122, 9.064], [4.103, 4.892, 8.47], [5.908, 9.252, 10.298], [1.952, 7.509, 2.034], [4.308, 3.657, 4.802], [1.055, 0.003, 5.928], [0.545, 7.635, 5.934], [7.193, 10.441, 4.061], [2.784, 7.085, 9.264], [3.055, 2.812, 2.111], [3.038, 7.793, 6.208], [4.713, 6.853, 0.597], [6.412, 2.026, 6.217], [6.4, 4.078, 0.452]], "Nb": [[10.581, 2.109, 8.073], [8.886, 3.534, 2.536], [0.589, 2.344, 4.644], [7.324, 8.214, 2.138], [9.043, 5.22, 9.072], [6.402, 0.998, 1.144], [1.077, 4.932, 0.669], [7.572, 10.417, 7.563], [3.57, 10.25, 1.02], [6.725, 5.265, 6.178], [9.485, 0.409, 0.066], [2.597, 9.954, 8.581]], "O": [[8.327, 9.12, 6.49], [8.315, 5.916, 7.425], [3.899, 1.338, 1.68], [6.579, 1.055, 2.983], [2.016, 6.668, 0.341], [8.174, 1.802, 0.918], [6.34, 1.392, 7.858], [5.192, 0.281, 10.162], [10.672, 1.655, 9.95], [5.598, 4.868, 4.61], [9.43, 6.866, 9.785], [8.861, 0.669, 8.491], [7.283, 6.833, 5.394], [4.204, 3.138, 8.423], [6.255, 6.715, 2.887], [4.227, 7.611, 5.08], [4.084, 8.588, 10.426], [8.547, 9.627, 3.195], [9.89, 7.192, 4.929], [6.981, 3.891, 2.165], [2.385, 0.043, 10.256], [2.457, 9.291, 2.045], [6.225, 9.0, 3.719], [9.203, 5.05, 3.45], [1.809, 6.459, 5.978], [2.437, 3.72, 0.729], [10.424, 0.116, 1.586], [1.674, 2.617, 3.174], [2.149, 1.418, 5.657], [4.177, 3.765, 3.056], [9.829, 9.483, 9.938], [3.174, 3.996, 6.052], [6.625, 9.297, 8.665], [5.226, 5.195, 1.069], [2.46, 5.543, 8.212], [1.683, 8.983, 5.849], [5.381, 5.429, 7.379], [0.578, 3.955, 5.54], [0.928, 5.894, 2.417], [8.797, 7.21, 2.078], [10.192, 3.861, 1.291], [0.42, 8.19, 2.861], [3.815, 7.189, 2.253], [1.092, 10.636, 7.777], [0.363, 0.104, 4.308], [5.781, 2.543, 10.611], [7.521, 10.103, 0.524], [7.158, 0.535, 5.636], [5.386, 9.831, 1.559], [6.377, 7.701, 0.472], [0.238, 4.833, 9.694], [4.289, 6.174, 9.683], [9.445, 3.537, 8.063], [1.56, 2.938, 7.757], [9.501, 2.286, 3.755], [7.345, 3.489, 6.071], [10.219, 7.703, 7.36], [4.779, 2.214, 5.677], [7.639, 4.658, 10.09], [3.48, 8.293, 7.839], [3.692, 0.744, 7.934], [1.461, 8.285, 9.158], [10.366, 1.368, 6.319]]}}, "structure_relaxed_by_dft": {"cubic_cell_side_angstrom": 10.672, "positions_angstrom": {"Al": [[8.69, 7.4, 6.301], [5.621, 4.966, 2.801], [10.104, 6.636, 3.217], [1.754, 4.786, 6.678], [4.961, 7.73, 3.613], [10.367, 9.794, 3.042], [3.22, 2.29, 6.912], [5.035, 1.69, 9.044], [10.402, 8.119, 9.066], [4.093, 4.892, 8.465], [5.907, 9.254, 10.289], [1.952, 7.495, 2.039], [4.308, 3.665, 4.802], [1.04, 0.006, 5.93], [0.548, 7.626, 5.929], [7.204, 10.436, 4.071], [2.785, 7.088, 9.267], [3.064, 2.81, 2.103], [3.045, 7.787, 6.216], [4.699, 6.856, 0.601], [6.408, 2.031, 6.228], [6.384, 4.078, 0.45]], "Nb": [[10.571, 2.106, 8.065], [8.878, 3.515, 2.51], [0.588, 2.336, 4.631], [7.326, 8.219, 2.133], [9.033, 5.224, 9.071], [6.383, 1.001, 1.163], [1.086, 4.922, 0.65], [7.576, 10.413, 7.56], [3.566, 10.242, 1.018], [6.723, 5.269, 6.179], [9.477, 0.416, 0.059], [2.58, 9.955, 8.574]], "O": [[8.361, 9.127, 6.486], [8.303, 5.924, 7.426], [3.925, 1.338, 1.68], [6.587, 1.057, 2.996], [2.03, 6.667, 0.346], [8.177, 1.805, 0.92], [6.338, 1.393, 7.869], [5.164, 0.275, 10.155], [0.012, 1.642, 9.94], [5.592, 4.88, 4.607], [9.433, 6.862, 9.806], [8.854, 0.706, 8.479], [7.277, 6.84, 5.39], [4.194, 3.136, 8.421], [6.263, 6.71, 2.884], [4.265, 7.632, 5.113], [4.073, 8.58, 10.435], [8.555, 9.631, 3.207], [9.886, 7.172, 4.929], [6.961, 3.874, 2.162], [2.384, 0.052, 10.248], [2.445, 9.279, 2.03], [6.236, 8.995, 3.709], [9.189, 5.036, 3.429], [1.821, 6.457, 5.953], [2.454, 3.712, 0.715], [10.412, 0.082, 1.572], [1.682, 2.601, 3.162], [2.142, 1.415, 5.655], [4.174, 3.766, 3.056], [9.788, 9.487, 9.892], [3.166, 3.995, 6.044], [6.623, 9.296, 8.658], [5.218, 5.2, 1.072], [2.453, 5.55, 8.196], [1.686, 8.982, 5.873], [5.363, 5.423, 7.368], [0.569, 3.947, 5.538], [0.918, 5.877, 2.4], [8.802, 7.219, 2.066], [10.187, 3.864, 1.269], [0.423, 8.175, 2.871], [3.819, 7.183, 2.277], [1.071, 10.644, 7.781], [0.379, 0.096, 4.298], [5.777, 2.535, 10.604], [7.507, 10.112, 0.518], [7.143, 0.531, 5.647], [5.391, 9.833, 1.558], [6.365, 7.706, 0.475], [0.255, 4.85, 9.664], [4.285, 6.165, 9.681], [9.446, 3.55, 8.065], [1.566, 2.92, 7.752], [9.501, 2.273, 3.734], [7.346, 3.492, 6.074], [10.228, 7.671, 7.365], [4.777, 2.222, 5.68], [7.636, 4.65, 10.095], [3.472, 8.286, 7.853], [3.678, 0.744, 7.917], [1.454, 8.291, 9.174], [10.352, 1.353, 6.306]]}}, "run_times": ["melt and quench on the learned potential PET-MAD-S 1.6 (with VASP's single points, to correct its pressure), 6 runs (97 to 102 atoms): 9,201 to 10,326 s each on 4 vCPUs (AMD EPYC).", "r²SCAN+rVV10 relaxation in VASP, 6 runs (97 to 102 atoms): 191 to 904 s each on 16 vCPUs (AMD EPYC, Intel Xeon).", "r²SCAN response to a field in VASP, 4 runs (97 to 102 atoms): 787 to 2,163 s each on 16 vCPUs (AMD EPYC, Intel Xeon).", "r²SCAN+rVV10 force constants in VASP, 4 runs (97 to 102 atoms): 379 to 895 s each on 16 vCPUs (AMD EPYC, Intel Xeon).", "r²SCAN+rVV10 elastic constants in VASP, 6 runs (97 to 102 atoms): 546 to 1,230 s each on 16 vCPUs (AMD EPYC, Intel Xeon).", "HSE06 levels in VASP, 4 runs (97 to 102 atoms): 145 to 209 s each on 16 vCPUs (AMD EPYC, Intel Xeon).", "r²SCAN optical spectrum in VASP, 4 runs (97 to 102 atoms): 487 to 768 s each on 16 vCPUs (AMD EPYC)."]}